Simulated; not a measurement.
{"formula": "Y4Se3S", "space_group": "Pm-3m", "property": "electric field gradients and quadrupole couplings", "method": {"name": "r²SCAN", "program": "dft", "known_error": "In our tests on 74 crystals, 83 quadrupole couplings of various elements lay typically 10% from the measured ones, and within 25% four times in five, though small ones can be far off."}, "notes": ["The gradients are for atoms at rest. Vzz is the tensor's principal value of largest size. A site's number counts its element's sites in the structure's order."], "caution": "Some of these results are doubtful; see the notes after them.", "structure": {"cell": {"a": 5.705}, "sites": [["Y", "1a", 0, 0, 0], ["Y", "3c", 0, 0.5, 0.5], ["Se", "3d", 0.5, 0, 0], ["S", "1b", 0.5, 0.5, 0.5]], "relaxed_in": "r²SCAN", "starting_structure": "a calculated one from the Alexandria database"}, "values": {"sites": {"Y1": {"Vzz_1e21_V_per_m2": 0.0}, "Y2": {"Vzz_1e21_V_per_m2": 1.12, "asymmetry": 0.0}, "Se": {"Vzz_1e21_V_per_m2": -0.13, "asymmetry": 0.0, "Vzz_axis": "along ⟨100⟩ (towards a neighbouring Y)"}, "S": {"Vzz_1e21_V_per_m2": 0.0}}}, "ground_state": {"method": "r²SCAN", "program": "dft", "energy_above_hull_meV_per_atom": 31, "magnetic_order": "none"}, "notes_on_the_results": {"notes": ["At Se, a coarser mesh of k-points changes the gradient by 23%.", "Among the atoms of Se, Vzz lies along 3 different directions.", "By Löwdin's projections, Se's p orbital along the axis of Vzz holds 1.56 electrons, and the two across it 1.56 each on average. These counts move charge from anions to cations, so they compare only between sites with like neighbours, and to about 0.03 electron. In our tests an imbalance of under 0.2 electron followed the gradient poorly.", "At Y2, a coarser mesh of k-points may change the gradient by up to a quarter, or by 0.04 × 10²¹ V/m² where it is small.", "The remaining notes are on the crystal's structure and ground state.", "Another structure of this formula, one from Alexandria in space group Cmmm, lies 26 meV per atom below the crystal."]}, "run_times": {"this_property": ["r²SCAN single point with electric field gradients, 2 runs (8 atoms): 11 s (11×11×11 k-mesh) and 15 s (2,000 k-points) on 4 vCPUs (AMD EPYC).", "r²SCAN single point (8 atoms, 500 k-points): 11 s on 4 vCPUs (Intel Xeon).", "Together these used 2.5 vCPU-minutes."]}}